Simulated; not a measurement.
{"formula": "CaZn2", "space_group": "P6_3/mmc", "property": "Raman spectrum", "method": {"name": "harmonic modes at Γ, from force constants by perturbation theory in r²SCAN", "program": "The DFT code, with our own scripts for the modes and their symmetries", "known_error": "In our tests on 8 metals, half of 23 measured Raman lines were met within 2.1%, but three were 13 to 15% off."}, "notes": ["The lines' areas aren't calculated.", "The k-points can move a metal's low modes far: in our tests a denser mesh raised one by half in one metal, and made a large imaginary one real in another.", "The remaining notes are on the crystal's structure and ground state.", "A real form can lie above another if it is made at high pressure or temperature. DFT can also misrank two forms, as r²SCAN puts rutile above anatase, and hcp Co above bcc."], "caution": "Some of these results are doubtful; see the notes after them.", "values": {"lines_allowed_by_symmetry": 7, "strongest_line_cm-1": null, "strongest_line_percent_of_area": null, "strongest_line_efficiency_1e-9_per_cm_per_sr": null, "total_efficiency_1e-9_per_cm_per_sr": null, "lines": [{"frequency_cm-1": 85, "symmetry": "E2g", "kinetic_energy_and_motion": "Zn 99%"}, {"frequency_cm-1": 112, "symmetry": "E1g", "kinetic_energy_and_motion": "Zn 99%"}, {"frequency_cm-1": 113, "symmetry": "E2g", "kinetic_energy_and_motion": "Zn 95%"}, {"frequency_cm-1": 146, "symmetry": "A1g", "kinetic_energy_and_motion": "Zn 85%, Ca 15%"}, {"frequency_cm-1": 201, "symmetry": "A1g", "kinetic_energy_and_motion": "Ca 85%, Zn 15%"}, {"frequency_cm-1": 202, "symmetry": "E1g", "kinetic_energy_and_motion": "Ca 99%"}, {"frequency_cm-1": 212, "symmetry": "E2g", "kinetic_energy_and_motion": "Ca 94%"}], "optical_modes_by_where_symmetry_allows_them": {"Raman": "2A1g + 2E1g + 3E2g", "infrared": "2A2u + 3E1u", "neither Raman nor infrared": "A2g + 2B1g + B1u + 3B2u + 3E2u"}}, "structure": {"cell": {"a": 5.534, "c": 8.808}, "sites": [["Ca", "4f", "1/3", "2/3", 0.0577], ["Zn", "2a", 0, 0, 0], ["Zn", "6h", 0.8351, 0.6702, 0.25]], "relaxed_in": "r²SCAN", "starting_structure": "a calculated one from the Materials Project"}, "ground_state": {"method": "r²SCAN", "program": "dft", "energy_above_hull_meV_per_atom": 21, "magnetic_order": "none"}, "notes_on_the_results": {"notes": ["In r²SCAN the crystal has no gap, so any laser would be in resonance.", "A separate calculation of its harmonic spectrum, by frozen waves, found no imaginary mode at its own wavevectors.", "The remaining notes are on the crystal's structure and ground state.", "The crystal lies 21 meV per atom above another structure of this formula, one from the Materials Project in space group Imma."]}, "run_times": {"this_property": ["r²SCAN DFPT Γ-point phonons with their ground state (12 atoms, 486 k-points): 20 min on 16 vCPUs (Intel Xeon)."]}}